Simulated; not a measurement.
{"formula": "Ba4AuSe3", "space_group": "Pmmm", "property": "relaxed structure and formation energy", "method": {"name": "r²SCAN+rVV10", "program": "dft"}, "notes": ["A learned potential took the relaxation's first steps, and DFT finished it. No distortion of lower symmetry was looked for, except any that an order of spins or orbitals brings, so the crystal may be unstable against one.", "The values with spin–orbit coupling rest on a further run, with no atom moved and the spins started along c. All the others leave it out.", "The hull is built from a list of measured and predicted phases of these elements, in the same method. Most of those were relaxed by a learned potential and then loosely by DFT, which in a few left the potential's cell as it was.", "In our tests the cohesive energies of 22 transition metals missed by 0.4 eV per atom on average, and a compound carries its elements' errors in proportion.", "The states at the Fermi level are averaged over about 0.1 eV.", "A label such as Ba1 counts that element's sites, in the structure's order.", "The formation energy is relative to bcc Ba, fcc Au and trigonal Se.", "Our list of phases has no other structure of this formula, so none was compared."], "caution": "Some of these results are doubtful; see the notes after them.", "values": {"formation_energy_eV_per_atom": -1.902, "energy_above_hull_meV_per_atom": 83, "cohesive_energy_eV_per_atom": 4.5, "band_gap_eV": 0.0, "states_at_fermi_level_per_eV_per_atom": 0.52, "unenhanced_sommerfeld_coefficient_mJ_per_K2_per_mol_of_atoms": 1.22, "density_g_per_cm3": 5.64, "volume_Å3_per_atom": 36.17, "magnetic_order": "ferromagnetic", "kind_of_order_is_decided_in_this_method": false, "net_moment_μB_per_formula_unit": 0.41, "formation_energy_with_spin_orbit_eV_per_atom": -1.902, "band_gap_with_spin_orbit_eV": 0.0, "dimensions_of_bonding": 3, "is_polar": false, "nearest_neighbours_Å": {"Ba–Se": 3.28, "Ba–Au": 3.3}, "neighbours": {"Ba1": "2 Au at 3.30 Å and 4 Se at 3.32 Å", "Ba2": "6 Se at 3.30 Å [BaSe₆ octahedron]", "Ba3": "4 Se (2 at 3.28 and 2 at 3.30 Å) and 2 Au at 3.35 Å [BaSe₄, with angles of 90 and 179°]", "Au": "6 Ba (2 at 3.30 and 4 at 3.35 Å) [octahedron]", "Se1": "6 Ba (4 at 3.28 and 2 at 3.30 Å)", "Se2": "6 Ba (4 at 3.30 and 2 at 3.32 Å)"}, "lowest_mixture_of_other_formulas": [{"formula": "BaSe", "space_group": "Fm-3m", "share_of_atoms": 0.75, "formation_energy_eV_per_atom": -2.395, "structure_is_from": "the Materials Project"}, {"formula": "BaAu", "space_group": "Pnma", "share_of_atoms": 0.25, "formation_energy_eV_per_atom": -0.756, "structure_is_from": "the Materials Project"}], "energy_above_that_mixture_meV_per_atom": 83}, "structure": {"cell": {"a": 4.636, "b": 6.592, "c": 9.468}, "sites": [["Ba", "1a", 0, 0, 0], ["Ba", "1c", 0, 0, 0.5], ["Ba", "2t", 0.5, 0.5, 0.2556], ["Au", "1e", 0, 0.5, 0], ["Se", "1g", 0, 0.5, 0.5], ["Se", "2s", 0.5, 0, 0.2515]], "relaxed_in": "r²SCAN+rVV10", "before_relaxation": {"source": "a calculated one from the Open Quantum Materials Database", "space_group": "Pmmm", "cell": {"a": 4.694, "b": 6.67, "c": 9.535}, "sites": [["Ba", "1a", 0, 0, 0], ["Ba", "1c", 0, 0, 0.5], ["Ba", "2t", 0.5, 0.5, 0.2573], ["Au", "1e", 0, 0.5, 0], ["Se", "1g", 0, 0.5, 0.5], ["Se", "2s", 0.5, 0, 0.2518]]}}, "notes_on_the_results": {"notes": ["Through its 4 Se, Ba1 shares edges with 4 Ba, and corners with 12 Ba (Ba–Se–Ba 90 to 180°). Through its 6 Se, Ba2 shares edges with 12 Ba, and corners with 6 Ba (Ba–Se–Ba 180°). Through its 4 Se, Ba3 shares edges with 5 Ba, and corners with 10 Ba (Ba–Se–Ba 90 to 180°). That count leaves out Au.", "The magnetic order is undecided, since no order with opposed spins was tried. DFT often gives a metal weak moments that the real one lacks, so this one's may not be real.", "Its states at the Fermi level have no value with spin–orbit coupling, since the ground state and the further runs with it and without it don't all have the same net moment, which may or may not be the coupling's doing."], "on_the_method": {"known_error": "On compounds with a large volume per atom in our tests, it missed measured formation enthalpies by 0.06 eV per atom and volumes by 1.7% on average. Its competing phases and elements may have used any of our builds. Put on one zero, their energies agreed within 0.13 meV per atom in nine of ten, but about one magnetic run in fifty ended in another state."}}, "run_times": {"relaxation_and_ground_state": ["The learned potential PET-MAD, first guess at the structure, which DFT may not use (8 atoms): 13 s on 4 vCPUs (AMD EPYC).", "r²SCAN+rVV10 single point, 4 runs (8 atoms): from 11 s (108 k-points, light settings) to 16 s (108 k-points, spin-polarised, light settings) on 4 vCPUs (AMD EPYC), summing to 57 s.", "r²SCAN+rVV10 relaxation, 3 runs (8 atoms): from 17 s (320 k-points, 4 steps) to 30 s (320 k-points, spin-polarised, 4 steps) on 16 vCPUs (AMD EPYC), summing to 67 s.", "r²SCAN+rVV10 single point with band energies, 2 runs (8 atoms, 320 k-points, spin-polarised): 22 s (bands at 25 k-points) and 25 s (bands at 162 k-points) on 16 vCPUs.", "r²SCAN+rVV10 single point with density of states (8 atoms, 105 k-points, 840-point k-mesh for the density of states, spin-polarised): 20 s on 16 vCPUs (AMD EPYC).", "r²SCAN+rVV10+SOC single point with density of states (8 atoms, 105 k-points, 840-point k-mesh for the density of states): 86 s on 16 vCPUs (AMD EPYC).", "Together these used 63 vCPU-minutes."]}}